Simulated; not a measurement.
{"formula": "AgBS2O8", "space_group": "P4/ncc", "property": "Bader charges", "method": {"name": "r²SCAN, with Bader's analysis of the density", "program": "our DFT code", "known_error": "In our tests on over 100 crystals, our DFT code's and VASP's mean charges of an element differed by 0.01 e in the median, and by about 0.3 e at most, in perchlorates, where our DFT code's match a calculation with all the electrons."}, "notes": ["Sites are numbered by element in the order of the structure's list, and are given only where an element's atoms differ by 0.05 e or more.", "A Bader charge is not an oxidation state: in a salt it's usually smaller, and in an alloy it also counts how the atoms share the space.", "Our own script averages the atoms' charges, and gives any maximum of the density on a bond between two like atoms of a non-metal or metalloid to those atoms.", "The remaining notes are on the crystal's structure and ground state.", "r²SCAN puts Cu's and Ag's filled d levels too high, so such a compound's gap is typically 0.8 to 1.5 eV too narrow, and can close."], "structure": {"origin_choice": 2, "cell": {"a": 8.68, "c": 7.298}, "sites": [["Ag", "4c", 0.25, 0.25, 0.0749], ["B", "4b", 0.75, 0.25, 0], ["S", "8f", 0.0875, 0.9125, 0.25], ["O", "16g", 0.0616, 0.115, 0.8277], ["O", "16g", 0.1122, 0.7176, 0.8908]], "relaxed_in": "r²SCAN", "starting_structure": "a calculated one from the Open Quantum Materials Database"}, "values": {"mean_charges_e": {"Ag": 0.85, "B": 2.45, "S": 4.05, "O": -1.43}, "charges_of_unlike_sites_e": {"O1": -1.38, "O2": -1.47}, "mean_basin_volumes_Å3": {"Ag": 19.1, "B": 1.1, "S": 3.6, "O": 13.8}}, "ground_state": {"method": "r²SCAN", "program": "our DFT code", "energy_above_hull_meV_per_atom": 0, "magnetic_order": "none"}, "run_times": {"this_property": ["Our DFT code, r²SCAN single point with Bader charges (48 atoms, 72 k-points): 43 s on 16 vCPUs (AMD EPYC)."]}}